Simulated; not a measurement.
{"formula": "V3Zn", "space_group": "Cmmm", "property": "optical response and colour of a metal", "method": {"name": "r²SCAN", "program": "dft", "known_error": "In our tests on 21 metals, its reflectance near 633 nm missed the measured one by 4 percentage points in the median, but by 19 to 28 in copper, TiN and AuAl₂, and in an earlier test by 38 in VN."}, "notes": ["The spectrum is that of independent particles, without local fields or spin–orbit coupling. The free electrons' damping isn't calculated, but taken as 0.1 eV. The transitions between bands are smeared by 0.1 eV, and their lifetimes, which would smooth peaks and dips, are left out.", "A reflectance is a flat surface's at normal incidence, and the colour is that of its mirror reflection in daylight. They and ε are means over polarisations. The film is free-standing and has that mean ε, and the sunlight is AM1.5G. The sphere is far smaller than the wavelength, and a value for a range is a mean over photon energy. The dip is the lowest clear local minimum from 390 to 750 nm, and its place is only rough.", "These are the figures of the magnetic order that is given, and can change much with that order. The plasma energy and colour can be far off if the moments are false.", "The lowest plasmon is taken as the first energy at which ε₁ rises through zero with an ε₂ under 2, or under 5 if that zero is sharp. The strongest peak of energy loss can lie far higher. Over 8 eV ε₁ often grazes zero, so the plasmon can be many eV wide, and another zero could have counted. Its energy hasn't been tested against measurement."], "caution": "The crystal's structure or ground state is in some doubt; see the notes after the results.", "values": {"unscreened_plasma_energy_of_free_electrons_eV": 4.69, "least_unscreened_plasma_energy_over_polarisations_eV": 3.4, "polarisation_of_plasmon_and_onset": "along a", "lowest_plasmon_eV": 16.98, "interband_onset_eV": null, "reflectance_percent": {"450 nm": 52, "550 nm": 55, "633 nm": 55, "650 nm": 55}, "permittivity_at_633_nm": {"ε1": 0.95, "ε2": 23}, "dip_in_reflectance": {"wavelength_nm": 430, "reflectance_percent": 51}, "interband_ε2": {"0.5 eV": 79, "0.75 eV": 71, "1 eV": 46, "1.25 eV": 30, "1.5 eV": 23, "2 eV": 22, "3 eV": 21, "5 eV": 7.8}, "colour_CIELAB": {"L*": 79, "a*": 0, "b*": 3, "C*": 3}, "sunlight_absorbed_by_an_opaque_piece_percent": 38, "daylight_through_a_10_nm_film_percent": 20, "width_of_hyperbolic_range_eV": 0.0, "absorption_of_a_small_sphere_in_water_um2_per_um3": {"400 to 700 nm": 12, "700 to 1350 nm": 4.8}, "mean_interband_ε2_from_800_to_2500_nm": 48}, "structure": {"cell": {"a": 3.118, "b": 3.973, "c": 8.647}, "sites": [["V", "2a", 0, 0, 0], ["V", "4l", 0, 0.5, 0.2466], ["Zn", "2d", 0, 0, 0.5]], "relaxed_in": "r²SCAN", "starting_structure": "a calculated one from the Alexandria database"}, "ground_state": {"method": "r²SCAN", "program": "dft", "energy_above_hull_meV_per_atom": 8, "magnetic_order": "antiferromagnetic", "kind_of_order_is_decided_in_this_method": false}, "notes_on_the_results": {"notes": ["The free electrons' plasma energy is 4.69 eV (5.4 along a, 5.0 along b and 3.4 along c). The plasmon is given for light polarised along a, where the crystal conducts best. That polarisation's ε₁ first rises through zero at 1.63 eV, but with an ε₂ of 22 that is too damped to count as a plasmon. The lowest zero that is sharp, or has little loss, is the plasmon at 16.98 eV.", "For light polarised along a, the ε₂ of the transitions between bands is already over 1 at 0.3 eV, the lowest energy that is looked at, so no onset is given. A clear window, in which it stays under 1 just above the plasmon, is looked for only where the plasmon lies under 5 eV.", "At 633 nm, by axis, ε is 2.0 + 22i along a, 2.1 + 25i along b and −1.3 + 21i along c. Depending on the polarisation, it reflects 54% along a, 56% along b and 56% along c, a contrast of 2 points.", "The absorption of a small sphere of it in water has no strong, clear peak between 0.5 and 5 eV, but rises to 56 μm² per μm³ by 5 eV. The sphere's plasmon needs ε₁ near −3.5 and a small ε₂.", "From 1.63 eV to 2.06 eV, ε₁ is negative for one polarisation and positive for another, and that is the widest of several such stretches. But to count as hyperbolic it has to be larger in size than ε₂ in both, and no such range is 0.05 eV wide. Within that stretch it comes nearest at 1.90 eV, where ε is 1.7 + 23i along a, 2.2 + 25i along b and −1.9 + 21i along c.", "The remaining notes are on the crystal's structure and ground state.", "The magnetic order is undecided, since the lowest states are too close to rank with confidence. DFT often gives a metal weak moments that the real one lacks, so this one's may not be real."]}, "run_times": {"this_property": ["r²SCAN single point with independent-particle optics (8 atoms, 2,352 k-points, 64 empty bands, k·p interpolation between the k-points, spin-polarised): 41 min on 16 vCPUs (AMD EPYC)."]}}